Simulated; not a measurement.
{"formula": "K3Mn2Cl9", "space_group": "C2/c", "property": "relaxed structure and formation energy", "method": {"name": "r²SCAN+U+rVV10 (U = 1.7 eV on Mn)", "program": "dft", "known_error": "On oxides and halides with a U in our tests, it missed measured formation enthalpies by 0.03 eV per atom and volumes by 2% on average. Its competing phases and elements may have used any of our builds. Put on one zero, their energies agreed within 0.13 meV per atom in nine of ten, but about one magnetic run in fifty ended in another state."}, "notes": ["A learned potential took the relaxation's first steps, and DFT finished it. No distortion of lower symmetry was looked for, except any that an order of spins or orbitals brings, so the crystal may be unstable against one.", "The hull is built from a list of measured and predicted phases of these elements, in the same method. Most of those were relaxed by a learned potential and then loosely by DFT, which in a few left the potential's cell as it was.", "The energies of the metals with a U, and of O₂, F₂ and Cl₂, each have a shift that is fitted to measured formation enthalpies.", "A label such as K1 counts that element's sites, in the structure's order.", "The formation energy is relative to bcc K, Mn's fitted energy and Cl₂'s fitted energy.", "Our list of phases has no other structure of this formula, so none was compared.", "Its gap is called direct or indirect in the zone of the magnetic cell, which is twice as large as the crystal's primitive cell and folds its bands.", "In our tests on five chlorides and bromides, the gap in r²SCAN with a U was up to 1.5 eV too narrow.", "r²SCAN+U+rVV10 can choose the wrong magnetic order, or give one to a crystal that really has none."], "caution": "Some of these results are doubtful; see the notes after them.", "values": {"formation_energy_eV_per_atom": -1.704, "energy_above_hull_meV_per_atom": 35, "band_gap_eV": 0.6, "gap_is_direct": true, "least_direct_gap_eV": 0.6, "density_g_per_cm3": 2.53, "volume_Å3_per_atom": 25.58, "magnetic_order": "antiferromagnetic", "kind_of_order_is_decided_in_this_method": true, "net_moment_μB_per_formula_unit": 0.0, "dimensions_of_bonding": 3, "is_polar": false, "nearest_neighbours_Å": {"Mn–Cl": 2.26, "K–Cl": 3.15}, "neighbours": {"K1": "10 Cl at 3.15 to 3.64 Å [2 more Cl at 3.98 Å]", "K2": "10 Cl at 3.22 to 3.54 Å [1 more Cl at 3.99 Å]", "Mn": "6 Cl (5 at 2.26 to 2.43 and 1 at 2.83 Å) [MnCl₆ octahedron, uneven bonds, angles 75 to 104°]", "Cl1": "2 Mn at 2.43 Å (88° apart) and 4 K (2 at 3.41 and 2 at 3.51 Å)", "Cl2": "2 Mn at 2.33 and 2.83 Å (81° apart) and 3 K (1 at 3.15, 1 at 3.38 and 1 at 3.45 Å)", "Cl3": "1 Mn at 2.39 Å and 4 K at 3.22 to 3.47 Å", "Cl4 and Cl5": "1 Mn at 2.26 to 2.27 Å and 3 K at 3.24 to 3.64 Å"}, "shortest_distances_of_other_pairs_Å": {"Mn–Mn": 3.38}, "lowest_mixture_of_other_formulas": [{"formula": "K2MnCl6", "space_group": "Fm-3m", "share_of_atoms": 0.643, "formation_energy_eV_per_atom": -1.639, "structure_is_from": "the Materials Project"}, {"formula": "KMnCl3", "space_group": "Pnma", "share_of_atoms": 0.357, "formation_energy_eV_per_atom": -1.919, "structure_is_from": "the Materials Project"}], "energy_above_that_mixture_meV_per_atom": 35}, "structure": {"cell": {"a": 14.063, "b": 11.691, "c": 8.874, "beta": 101}, "sites": [["K", "4e", 0, 0.0898, 0.25], ["K", "8f", 0.1502, 0.4142, 0.0994], ["Mn", "8f", 0.0925, 0.2456, 0.6531], ["Cl", "4e", 0, 0.6051, 0.25], ["Cl", "8f", 0.0572, 0.1605, 0.9359], ["Cl", "8f", 0.0862, 0.3474, 0.4179], ["Cl", "8f", 0.1667, 0.0784, 0.6173], ["Cl", "8f", 0.2307, 0.325, 0.783]], "relaxed_in": "r²SCAN+U+rVV10 (U = 1.7 eV on Mn)", "before_relaxation": {"source": "a calculated one from the Alexandria database", "space_group": "R-3c", "cell": {"a": 11.897, "c": 18.607}, "sites": [["K", "18e", 0.3381, 0, 0.25], ["Mn", "12c", 0, 0, 0.1625], ["Cl", "18e", 0.8418, 0, 0.25], ["Cl", "36f", 0.0016, 0.1683, 0.0995]]}}, "notes_on_the_results": {"notes": ["The crystal's relaxation began in space group R-3c with 28 atoms in the primitive cell, and didn't keep that symmetry.", "Through its 6 Cl, Mn shares a face with 1 Mn. That count leaves out K.", "Against the structure on which the magnetic orders were first compared, the lowest one's relaxation strains the crystal by up to 4.4% and shifts atoms by up to 0.43 Å.", "Occupations of the d shells' natural orbitals, out of 1 for each spin, with U = 1.7 eV on Mn: Mn, majority 1.00 × 3, 0.99, 0.61 and minority 0.24, 0.15, 0.07, 0.06 × 2.", "The electrons with a U may settle in several states, and this is the lowest that a search found in this cell."]}, "run_times": {"relaxation_and_ground_state": ["The learned potential PET-OMat, first guess at the structure, which DFT may not use (28 atoms): 8 s on 4 vCPUs (AMD EPYC).", "r²SCAN+U+rVV10 single point, 49 runs (spin-polarised): from 5 s (28 atoms, 3×3×3 k-mesh, light settings) to 3.9 min (56 atoms, 36 k-points) on 16 vCPUs, summing to 31 min.", "r²SCAN+U+rVV10 search for the lowest filling of the orbitals, 2 runs (28 atoms, 4 k-points, spin-polarised, light settings): 63 to 98 s each on 4 vCPUs (Intel Xeon).", "r²SCAN+U+rVV10 search for the lowest filling of the orbitals (56 atoms, 2 k-points, spin-polarised, light settings): 28 s on 16 vCPUs (Intel Xeon).", "r²SCAN+U+rVV10 relaxation, 6 runs (spin-polarised): from 21 s (28 atoms, 50 k-points, 6 steps) to 9.5 min (112 atoms, 24 k-points, 13 steps) on 16 vCPUs, summing to 20 min.", "r²SCAN+U+rVV10 single point (28 atoms, 32 k-points, spin-polarised, light settings): 34 s on 16 vCPUs (Intel Xeon).", "r²SCAN+U+rVV10 single point with band energies, 2 runs (56 atoms, 36 k-points, spin-polarised): 1.8 min (bands at 24 k-points) and 4.0 min (bands at 75 k-points) on 16 vCPUs (Intel Xeon).", "Together these used 16 vCPU-hours."]}}